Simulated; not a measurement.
{"formula": "AlPO4", "space_group": "P2/c", "property": "refractive index and optical absorption", "method": {"name": "r²SCAN by independent particles, moved to HSE06's gap, without excitons, local fields, phonons or spin–orbit coupling", "program": "dft", "known_error": "In our tests on 54 crystals with direct gaps over 1.2 eV, it missed the refractive index measured below the gap by 3% on average, while Abbe numbers were about a quarter too high, and absorption near the edge was often only half the measured."}, "notes": ["The onsets share the error of HSE06's gap. In our tests on 19 crystals other than halides to which it gave over 6 eV, HSE06 missed the measured gap, mostly an edge of absorption, by 0.65 eV on average, and was usually too narrow.", "The remaining notes are on the crystal's structure and ground state.", "The gap in r²SCAN is typically 20 to 30% too narrow, by our tests."], "structure": {"cell": {"a": 10.88, "b": 4.872, "c": 8.74, "beta": 90.26}, "sites": [["Al", "2e", 0, 0.0372, 0.25], ["Al", "4g", 0.3342, 0.2446, 0.9844], ["P", "2f", 0.5, 0.4623, 0.25], ["P", "4g", 0.1668, 0.2605, 0.5154], ["O", "4g", 0.0689, 0.2374, 0.3904], ["O", "4g", 0.1145, 0.1649, 0.6683], ["O", "4g", 0.205, 0.4395, 0.0307], ["O", "4g", 0.2809, 0.0916, 0.4731], ["O", "4g", 0.3977, 0.3546, 0.8127], ["O", "4g", 0.4473, 0.2777, 0.1247]], "relaxed_in": "r²SCAN", "starting_structure": "a measured one from the Crystallography Open Database"}, "values": {"refractive_index_at_long_wavelengths": 1.52, "electronic_permittivity": 2.3, "refractive_index_at_589_nm": 1.53, "birefringence_at_long_wavelengths": 0.003, "birefringence_at_589_nm": 0.003, "abbe_number": 91, "onset_of_direct_absorption_at_1_per_μm_eV": 9.07, "onset_above_band_gap_eV": 1.36, "onset_of_direct_absorption_at_10_per_μm_eV": 9.59, "direct_absorption_at_589_nm_per_μm": 0, "efficiency_of_an_ideal_solar_cell_0.5_μm_thick_by_direct_absorption_percent": 0.0}, "measured": ["Measured on AlPO4 (P3221): electronic permittivity 2.35 (along c, optical value quoted from Weber's handbook).", "Measured on AlPO4 (P3221): electronic permittivity 2.32 (in the basal plane, optical value quoted from Weber's handbook).", "Measured on AlPO4 (berlinite, P3121): refractive index 1.524 (at 589 nm).", "Measured on AlPO4 (berlinite, hexagonal, P3121): refractive index 1.529 (at 589 nm)."], "ground_state": {"method": "r²SCAN", "program": "dft", "energy_above_hull_meV_per_atom": 0, "magnetic_order": "none"}, "notes_on_the_results": {"notes": ["Every transition is moved up by 1.19 eV, which makes the least direct gap 7.77 eV, as in HSE06. The band gap in HSE06 is 7.71 eV, and without phonons nothing is absorbed between the two.", "The transition across r²SCAN's least direct gap, at Γ, is forbidden or nearly so: its Kane energy 2|p|²/m is under 0.01 eV. The first transition at that point whose mean Kane energy is 1 eV or more lies 1.50 eV higher.", "Direct absorption that is under 1 per μm, but can still matter in a thick piece, begins at the least direct gap of 7.77 eV.", "Some polarisation reaches 1 per μm at 8.94 eV, and at 9.23 eV all of them do, a spread of 0.29 eV. The first polarisation lies at 43° from c and the last at 33° from c, 76° apart.", "Up to 15 eV, the mean ε₂, smoothed, has peaks of 3.1 at 11.7 eV and 2.6 at 14.5 eV."]}, "run_times": {"this_property": ["HSE06 single point with band energies (36 atoms, 18 k-points, bands at 6 k-points): 32 s on 16 vCPUs (AMD EPYC).", "r²SCAN single point with independent-particle optics, 2 runs (36 atoms, 40 k-points): 18 s (1 k-point for the optics, 77 empty bands) and 3.8 min (116 empty bands) on 16 vCPUs (AMD EPYC).", "Together these used 74 vCPU-minutes."]}}